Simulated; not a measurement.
{"formula": "Au8In3", "space_group": "C2/m", "property": "relaxed structure and formation energy", "method": {"name": "r²SCAN", "program": "dft", "known_error": "On alloys and other crystals with few anions or none in our tests, it missed measured formation enthalpies by 0.05 eV per atom and volumes by 1.5% on average. Its competing phases and elements may have used any of our builds. Put on one zero, their energies agreed within 0.13 meV per atom in nine of ten, but about one magnetic run in fifty ended in another state."}, "notes": ["DFT took every step of the relaxation. No distortion of lower symmetry was looked for, except any that an order of spins or orbitals brings, so the crystal may be unstable against one.", "The values with spin–orbit coupling rest on a further run, with no atom moved. All the others leave it out.", "The hull is built from a list of measured and predicted phases of these elements, in the same method. Most of those were relaxed by a learned potential and then loosely by DFT, which in a few left the potential's cell as it was.", "In our tests the cohesive energies of 22 transition metals missed by 0.4 eV per atom on average, and a compound carries its elements' errors in proportion.", "The states at the Fermi level are averaged over about 0.1 eV.", "A label such as Au1 counts that element's sites, in the structure's order.", "The formation energy is relative to fcc Au and tetragonal In."], "values": {"formation_energy_eV_per_atom": -0.135, "energy_above_hull_meV_per_atom": 20, "cohesive_energy_eV_per_atom": 3.28, "band_gap_eV": 0.0, "states_at_fermi_level_per_eV_per_atom": 0.28, "unenhanced_sommerfeld_coefficient_mJ_per_K2_per_mol_of_atoms": 0.66, "density_g_per_cm3": 15.64, "volume_Å3_per_atom": 18.54, "magnetic_order": "none", "formation_energy_with_spin_orbit_eV_per_atom": -0.135, "band_gap_with_spin_orbit_eV": 0.0, "states_at_fermi_level_with_spin_orbit_per_eV_per_atom": 0.29, "dimensions_of_bonding": 3, "is_polar": false, "nearest_neighbours_Å": {"Au–Au": 2.87, "Au–In": 2.9}, "neighbours": {"Au1": "8 Au at 2.92 to 3.16 Å and 4 In (2 at 2.97 and 2 at 2.98 Å) [cuboctahedron]", "Au2": "8 Au (4 at 2.93, 2 at 2.94 and 2 at 3.01 Å) and 4 In (1 at 2.95, 2 at 2.97 and 1 at 3.01 Å) [cuboctahedron]", "Au3": "7 Au at 2.87 to 3.16 Å and 5 In (2 at 2.90, 1 at 2.92 and 2 at 3.06 Å) [cuboctahedron]", "Au4": "4 In (2 at 2.92 and 2 at 2.93 Å) and 8 Au at 2.92 to 3.10 Å [cuboctahedron]", "In1": "12 Au at 2.92 to 3.01 Å [cuboctahedron]", "In2": "11 Au at 2.90 to 3.06 Å and 1 In at 3.29 Å [cuboctahedron]"}, "lowest_mixture_of_other_formulas": [{"formula": "Au10In3", "space_group": "P6_3/m", "share_of_atoms": 0.844, "formation_energy_eV_per_atom": -0.131, "structure_is_from": "the Materials Project"}, {"formula": "AuIn", "space_group": "Cmcm", "share_of_atoms": 0.156, "formation_energy_eV_per_atom": -0.28, "structure_is_from": "our own calculations"}], "energy_above_that_mixture_meV_per_atom": 20}, "structure": {"cell": {"a": 9.574, "b": 4.06, "c": 10.765, "beta": 102.91}, "sites": [["Au", "4i", 0.1654, 0, 0.2697], ["Au", "4i", 0.2745, 0, 0.9082], ["Au", "4i", 0.3696, 0, 0.5444], ["Au", "4i", 0.4471, 0, 0.1785], ["In", "2a", 0, 0, 0], ["In", "4i", 0.1082, 0, 0.6422]], "relaxed_in": "r²SCAN", "before_relaxation": {"source": "a calculated one from the Alexandria database", "space_group": "C2/m", "cell": {"a": 9.582, "b": 4.226, "c": 10.68, "beta": 103.51}, "sites": [["Au", "4i", 0.174, 0, 0.2717], ["Au", "4i", 0.2748, 0, 0.9108], ["Au", "4i", 0.3681, 0, 0.5449], ["Au", "4i", 0.4526, 0, 0.181], ["In", "2a", 0, 0, 0], ["In", "4i", 0.1042, 0, 0.6434]]}}, "notes_on_the_results": {"notes": ["Another structure of this formula, one built by analogy with a form of Au₈Al₃, in space group R-3c, lies 10 meV per atom below the crystal. That structure has a formation energy of −0.144 eV per atom and 18.7 Å³ per atom, and is listed with 44 atoms in its primitive cell. On its own mesh of k-points, that structure's gap is zero in r²SCAN.", "The relaxed crystal is itself among the listed phases, one from Alexandria.", "No lower state came from starting with parallel spins."]}, "run_times": {"relaxation_and_ground_state": ["The learned potential PET-MAD, first guess at the structure, which DFT may not use (11 atoms): 16 s on 4 vCPUs (AMD EPYC).", "r²SCAN single point, 4 runs (11 atoms): from 13 s (180 k-points, light settings) to 15 s (48 k-points, spin-polarised) on 4 vCPUs (AMD EPYC), summing to 57 s.", "r²SCAN single point, 6 runs (11 atoms): from 5 s (180 k-points, spin-polarised, light settings) to 19 s (540 k-points) on 16 vCPUs (AMD EPYC), summing to 67 s.", "r²SCAN relaxation, 5 runs (11 atoms): from 7 s (80 k-points, 4 steps) to 30 s (480 k-points, 6 steps) on 16 vCPUs (AMD EPYC), summing to 87 s.", "r²SCAN single point with band energies (11 atoms, 225 k-points, bands at 318 k-points): 26 s on 16 vCPUs (AMD EPYC).", "r²SCAN single point with density of states (11 atoms, 108 k-points, 864-point k-mesh for the density of states): 16 s on 16 vCPUs (AMD EPYC).", "r²SCAN+SOC single point with density of states (11 atoms, 108 k-points, 864-point k-mesh for the density of states): 48 s on 16 vCPUs (AMD EPYC).", "Together these used 70 vCPU-minutes."]}}